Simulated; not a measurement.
{"molecule": "MoO(acac)2", "what": "How bis(acetylacetonato)oxomolybdenum ionises, takes up an electron and breaks into ions, in the gas", "formula": "C10H14MoO5", "ligands": {"acac": "acetylacetonato"}, "about": "Each species is calculated as one molecule in vacuum, in its lowest form found. Molecules are chosen to fill series, and some have never been made.", "series": ["The ions of Mo(O)X2, in the gas", "The ions of MoOₙ(acac)2, in the gas", "The ions of MoO(acac)ₙ, in the gas", "Ions by the loss of O from Mo(O)X2, in the gas", "Ions by the loss of O from MoO(acac)ₙ, in the gas", "Ions by the loss of X from Mo(O)X2, in the gas", "Ions by the loss of acac from MoOₙ(acac)2, in the gas"], "method": {"program": "PySCF 2.15.1, with density fitting. Our own code converges most of its orbitals, by direct minimisation, moves the atoms, and does some of its sums in a faster order.", "structures": "Relaxed in ωB97X-D3(BJ) and def2-TZVP (def2-SVP on C and H past 12 atoms), with core potentials beyond Kr, and with diffuse s and p functions for an anion. Differences of its forces gave the harmonic vibrations. Hirshfeld's charges and spins rest on spherical, spin-restricted Hartree–Fock atoms in their ground configurations, with fractional fillings.", "search": "A neutral's shapes, conformers and spins were searched with the learned potential OrbMol-v2, and then with DFT. Each ion was relaxed in its likely spins, first in def2-SVP, from the neutral's structure, from forms that the potential proposed and, with up to 8 atoms, from stretched and bent ones. It's the lowest form that any start reached, even if its bonds changed. Other isomers weren't searched for, and may lie lower.", "energies": "Differences of single points on those structures, with all electrons and scalar relativity (X2C), in x2c-TZVPPall with diffuse s, p and d functions (on H, x2c-TZVPall with a diffuse s). Each electronic state is the lowest found in ωB97X-D3(BJ), and the other methods start from it. Open shells are unrestricted, and so is a singlet where that was found to lower it. The main method is ωB97M-V, whose VV10 term is added after convergence, and B2GP-PLYP is a double hybrid. Each species has the spin that is lowest in ωB97M-V, unless all three other functionals put another lower. PBE0, and r²SCAN more so, tend to spread a hole or an extra electron too widely, which makes such ions too stable. An anion counts only if it holds its electron, in ωB97M-V and at its own structure, since the energy of one that doesn't depends on the basis.", "shared_terms": "Every method's value includes the same spin–orbit shift, from two-component X2C with Boettger's screening, in a split-valence basis, with 30% exact and 70% non-collinear Slater exchange, whose spin part is scaled where a transition metal's spin would otherwise change. In tests that scaling itself lowered a state by up to 0.14 eV (2% of an ionisation energy), and which states had it isn't recorded. The shift can also miss much of a degenerate level's lowering, which matters most in small radicals of heavy metals. Adiabatic values and thresholds are for 0 K, with the same unscaled zero-point energies. Vertical ones have none. An affinity is positive where the anion lies below the neutral.", "neutrals_whose_search_was_refined_in_PBE0-D3(BJ)_in_dft": ["MoO(acac)2", "Mo(acac)2", "acac"]}, "checks_against_measurements": ["On 24 measured vertical ionisation energies of transition metals' compounds (d⁰ and d¹⁰ halides and oxides, metallocenes and two carbonyls), ωB97M-V is off by a mean of 0.22 eV (2.3%), which passes the limit of 5% that was set beforehand, as do its trends. It had no case like this one, so this counts as unchecked.", "On 23 measured adiabatic ionisation energies of transition metals' compounds (small oxides, carbonyls, Cp compounds and three monofluorides), ωB97M-V is off by a mean of 0.22 eV (2.9%), which passes the limit of 5% that was set beforehand, as do its trends. It had no case like this one, so this counts as unchecked.", "On 36 measured adiabatic electron affinities of transition metals' compounds (mostly oxides and carbonyls, with only two halides), ωB97M-V is off by a mean of 0.20 eV (9.8%), which passes the limit of 12% that was set beforehand, as do its trends. It had no case like this one, so this counts as unchecked.", "On 14 measured vertical detachment energies (two thirds of them of metal halides' closed-shell anions), ωB97M-V is off by a mean of 0.13 eV (2.7%), but that is too few to judge. It gave no value for 1 more. Its mean signed error is -2.0%, and its largest is 0.22 eV. Its differences between related molecules are 17% off, and 5 of the 5 that are clearly not zero have the right sign. The other methods' mean errors are PBE0-D3(BJ) 11.1% on 14, r²SCAN-D4 15.0% on 14, B2GP-PLYP-D3(BJ) 5.4% on 14, CCSD(T) 1.2% on 14.", "On 16 measured thresholds of dissociative ionisation (of halomethanes, three hydrides and three carbonyls), ωB97M-V is off by a mean of 0.25 eV (2.1%), which passes the limit of 3% that was set beforehand, as do its trends. It had no case like this one, so this counts as unchecked.", "Vertical affinities and the other thresholds have no check of their own."], "check_of_the_search": "120 of these molecules, of up to 25 atoms, were drawn at random and calculated again from other starts, with twice the search. Of 63 main-group ones, 59 kept their ionisation energies and adiabatic affinity within 0.05 eV (about 0.5% of an ionisation energy), and in 1 a value changed by over 0.2 eV or only one search found the ion. Of 57 with a transition metal, 54 kept their ionisation energies and adiabatic affinity within 0.05 eV (about 0.5% of an ionisation energy), and in none a value changed by over 0.2 eV or only one search found the ion.", "check_in_a_second_code": "Psi4 1.11 repeated ωB97M-V's single points for 56 small molecules drawn at random, from its own first guess and with no search for the electronic state. Of 99 adiabatic ionisation energies and affinities, 88 agree within 0.02 eV (about 0.2% of an ionisation energy, or 1% of an affinity), and 9 differ by over 0.1 eV. In 8 of those Psi4's total energies are the higher, as they would be if it stopped in a higher state. The median difference is 0.3 meV. ", "doubts": ["Some of these results are doubtful; see the notes after them."], "ionisation": {"vertical_ionisation_energy": {"eV": {"ωB97M-V": 6.12, "PBE0-D3(BJ)": 5.74, "r²SCAN-D4": 5.39, "B2GP-PLYP-D3(BJ)": 5.75}, "agreement": "They agree on its sign, and span 0.73 eV (12% of ωB97M-V's).", "of_which_eV": {"spin–orbit": 0.01}}, "adiabatic_ionisation_energy": {"eV": {"ωB97M-V": 5.71, "PBE0-D3(BJ)": 5.34, "r²SCAN-D4": 5.08, "B2GP-PLYP-D3(BJ)": 5.4}, "agreement": "They agree on its sign, and span 0.63 eV (11% of ωB97M-V's).", "of_which_eV": {"zero-point": 0.01, "spin–orbit": 0.0}}, "the_ion's_relaxation_from_the_neutral's_structure_in_ωB97M-V_eV": -0.42, "the_orbital_that_is_emptied_in_ωB97M-V": {"percent_on": {"Mo 4d": 87, "O 2p": 8}, "rms_radius_Å": 1.3, "without_that_electron_it_is_a": "doublet"}}, "attachment": {"vertical_electron_affinity": {"eV": {"ωB97M-V": 0.04, "PBE0-D3(BJ)": 0.44, "r²SCAN-D4": 0.64, "B2GP-PLYP-D3(BJ)": -0.01}, "agreement": "They leave its sign open, as one is within 0.05 eV of zero, and span 0.65 eV.", "of_which_eV": {"spin–orbit": 0.0}}, "adiabatic_electron_affinity": {"eV": {"ωB97M-V": 0.27, "PBE0-D3(BJ)": 0.86, "r²SCAN-D4": 1.25, "B2GP-PLYP-D3(BJ)": 0.48}, "agreement": "They agree on its sign, and span 0.98 eV (363% of ωB97M-V's).", "of_which_eV": {"zero-point": 0.14, "spin–orbit": 0.0}}, "anion's_vertical_detachment_energy": {"eV": {"ωB97M-V": 1.5, "PBE0-D3(BJ)": 1.36, "r²SCAN-D4": 1.21, "B2GP-PLYP-D3(BJ)": 1.37}, "agreement": "They agree on its sign, and span 0.29 eV (19% of ωB97M-V's).", "of_which_eV": {"spin–orbit": 0.0}}, "the_ion's_relaxation_from_the_neutral's_structure_in_ωB97M-V_eV": -0.09, "the_extra_electron's_orbital_in_the_relaxed_anion_in_ωB97M-V": {"percent_on": {"C 2p": 65, "O 2p": 20, "H 1s": 8}, "rms_radius_Å": 2.3, "without_that_electron_it_is_a": "triplet"}}, "breaking": {"a_threshold_is": "The least energy that an electron has to bring, for two parts at rest in their lowest forms. An ion can appear later than that, since no barrier or rate of breaking is calculated, and attachment happens only at the molecule's resonances, which aren't calculated either. A negative threshold means that the step gives out energy. To break a bond into neutrals or an ion pair, an electron usually has to excite the molecule first, which can take several eV more than the energy given. Only the breaks that are listed were calculated, and another, such as one within a ligand or the loss of H2 or HX, may need less.", "breaks": [{"parts": [{"species": "Mo(acac)2", "name": "bis(acetylacetonato)molybdenum", "spins": {"Mo(acac)2": "quintet", "Mo(acac)2⁺": "quartet", "Mo(acac)2⁻": "quartet"}, "in_ωB97M-V_eV": {"adiabatic ionisation energy": 5.93, "adiabatic electron affinity, to Mo(acac)2⁻ (rearranged)": 0.54}, "notes": ["Mo(acac)2⁻ has 1 new Mo–C contact at a bonding distance (2.08 Å).", "In the search's def2-SVP, the lowest form with the neutral's bonds is a quartet 0.2 eV higher, which may not be a minimum."]}, {"species": "O", "name": "oxygen atom", "spins": {"O": "triplet", "O⁺": "quartet", "O⁻": "doublet"}, "in_ωB97M-V_eV": {"adiabatic ionisation energy": 13.79, "adiabatic electron affinity": 1.47}}], "thresholds": [{"bond dissociation energy at 0 K": "MoO(acac)2 → Mo(acac)2 + O", "eV": {"ωB97M-V": 6.09, "PBE0-D3(BJ)": 5.7, "r²SCAN-D4": 5.92, "B2GP-PLYP-D3(BJ)": 6.25}, "agreement": "They agree on its sign, and span 0.55 eV (9% of ωB97M-V's).", "of_which_eV": {"zero-point": -0.11, "spin–orbit": 0.01}}, {"dissociative ionisation": "e⁻ + MoO(acac)2 → Mo(acac)2⁺ + O + 2 e⁻", "eV": {"ωB97M-V": 12.02, "PBE0-D3(BJ)": 11.56, "r²SCAN-D4": 11.71, "B2GP-PLYP-D3(BJ)": 12.13}, "agreement": "They agree on its sign, and span 0.57 eV (5% of ωB97M-V's).", "of_which_eV": {"zero-point": -0.11, "spin–orbit": 0.0}, "dissociation_energy_of_MoO(acac)2⁺_into_these_in_ωB97M-V_eV": 6.31}, {"dissociative ionisation": "e⁻ + MoO(acac)2 → Mo(acac)2 + O⁺ + 2 e⁻", "eV": {"ωB97M-V": 19.88, "PBE0-D3(BJ)": 19.53, "r²SCAN-D4": 19.61, "B2GP-PLYP-D3(BJ)": 19.9}, "agreement": "They agree on its sign, and span 0.37 eV (2% of ωB97M-V's).", "of_which_eV": {"zero-point": -0.11, "spin–orbit": 0.01}, "dissociation_energy_of_MoO(acac)2⁺_into_these_in_ωB97M-V_eV": 14.17}, {"dissociative attachment": "e⁻ + MoO(acac)2 → Mo(acac)2⁻ (rearranged) + O", "eV": {"ωB97M-V": 5.55, "PBE0-D3(BJ)": 5.13, "r²SCAN-D4": 5.21, "B2GP-PLYP-D3(BJ)": 5.65}, "agreement": "They agree on its sign, and span 0.52 eV (9% of ωB97M-V's).", "of_which_eV": {"zero-point": -0.19, "spin–orbit": 0.01}, "dissociation_energy_of_MoO(acac)2⁻_into_these_in_ωB97M-V_eV": 5.82}, {"dissociative attachment": "e⁻ + MoO(acac)2 → Mo(acac)2 + O⁻", "eV": {"ωB97M-V": 4.62, "PBE0-D3(BJ)": 4.33, "r²SCAN-D4": 4.43, "B2GP-PLYP-D3(BJ)": 4.88}, "agreement": "They agree on its sign, and span 0.55 eV (12% of ωB97M-V's).", "of_which_eV": {"zero-point": -0.11, "spin–orbit": 0.01}, "dissociation_energy_of_MoO(acac)2⁻_into_these_in_ωB97M-V_eV": 4.89}, {"ion pair": "e⁻ + MoO(acac)2 → Mo(acac)2⁺ + O⁻ + e⁻", "eV": {"ωB97M-V": 10.55, "PBE0-D3(BJ)": 10.2, "r²SCAN-D4": 10.22, "B2GP-PLYP-D3(BJ)": 10.75}, "agreement": "They agree on its sign, and span 0.55 eV (5% of ωB97M-V's).", "of_which_eV": {"zero-point": -0.11, "spin–orbit": 0.0}}]}, {"parts": [{"species": "MoO(acac)", "name": "(acetylacetonato)oxomolybdenum", "spins": {"MoO(acac)": "doublet", "MoO(acac)⁺": "triplet", "MoO(acac)⁻": "singlet"}, "in_ωB97M-V_eV": {"adiabatic ionisation energy": 6.46, "adiabatic electron affinity": 0.97}}, {"species": "acac", "name": "the neutral radical of the acetylacetonato ligand", "spins": {"acac": "doublet", "acac⁺": "singlet", "acac⁻": "singlet"}, "in_ωB97M-V_eV": {"adiabatic ionisation energy, to acac⁺ (rearranged)": 8.28, "adiabatic electron affinity": 2.71}, "notes": ["acac⁺ has 1 new O–C contact at a bonding distance (1.54 Å).", "In the search's def2-SVP, the lowest form with the neutral's bonds is a triplet 1.3 eV higher, which may not be a minimum."]}], "thresholds": [{"bond dissociation energy at 0 K": "MoO(acac)2 → MoO(acac) + acac", "eV": {"ωB97M-V": 4.44, "PBE0-D3(BJ)": 4.14, "r²SCAN-D4": 4.05, "B2GP-PLYP-D3(BJ)": 4.51}, "agreement": "They agree on its sign, and span 0.46 eV (10% of ωB97M-V's).", "of_which_eV": {"zero-point": -0.14, "spin–orbit": 0.0}}, {"dissociative ionisation": "e⁻ + MoO(acac)2 → MoO(acac)⁺ + acac + 2 e⁻", "eV": {"ωB97M-V": 10.91, "PBE0-D3(BJ)": 10.6, "r²SCAN-D4": 10.55, "B2GP-PLYP-D3(BJ)": 10.97}, "agreement": "They agree on its sign, and span 0.42 eV (4% of ωB97M-V's).", "of_which_eV": {"zero-point": -0.14, "spin–orbit": 0.0}, "dissociation_energy_of_MoO(acac)2⁺_into_these_in_ωB97M-V_eV": 5.2}, {"dissociative ionisation": "e⁻ + MoO(acac)2 → MoO(acac) + acac⁺ (rearranged) + 2 e⁻", "eV": {"ωB97M-V": 12.73, "PBE0-D3(BJ)": 12.51, "r²SCAN-D4": 12.47, "B2GP-PLYP-D3(BJ)": 12.83}, "agreement": "They agree on its sign, and span 0.36 eV (3% of ωB97M-V's).", "of_which_eV": {"zero-point": -0.12, "spin–orbit": 0.0}, "dissociation_energy_of_MoO(acac)2⁺_into_these_in_ωB97M-V_eV": 7.02}, {"dissociative attachment": "e⁻ + MoO(acac)2 → MoO(acac)⁻ + acac", "eV": {"ωB97M-V": 3.47, "PBE0-D3(BJ)": 3.16, "r²SCAN-D4": 2.94, "B2GP-PLYP-D3(BJ)": 3.69}, "agreement": "They agree on its sign, and span 0.75 eV (22% of ωB97M-V's).", "of_which_eV": {"zero-point": -0.21, "spin–orbit": 0.0}, "dissociation_energy_of_MoO(acac)2⁻_into_these_in_ωB97M-V_eV": 3.74}, {"dissociative attachment": "e⁻ + MoO(acac)2 → MoO(acac) + acac⁻", "eV": {"ωB97M-V": 1.73, "PBE0-D3(BJ)": 1.45, "r²SCAN-D4": 1.34, "B2GP-PLYP-D3(BJ)": 1.7}, "agreement": "They agree on its sign, and span 0.39 eV (23% of ωB97M-V's).", "of_which_eV": {"zero-point": -0.13, "spin–orbit": 0.0}, "dissociation_energy_of_MoO(acac)2⁻_into_these_in_ωB97M-V_eV": 2.0}, {"ion pair": "e⁻ + MoO(acac)2 → MoO(acac)⁺ + acac⁻ + e⁻", "eV": {"ωB97M-V": 8.2, "PBE0-D3(BJ)": 7.91, "r²SCAN-D4": 7.84, "B2GP-PLYP-D3(BJ)": 8.16}, "agreement": "They agree on its sign, and span 0.36 eV (4% of ωB97M-V's).", "of_which_eV": {"zero-point": -0.13, "spin–orbit": 0.0}}]}], "notes": ["In ωB97M-V the lowest dissociative ionisation here is e⁻ + MoO(acac)2 → MoO(acac)⁺ + acac + 2 e⁻, at 10.91 eV. It's the lowest in the other methods too.", "In ωB97M-V the lowest dissociative attachment here is e⁻ + MoO(acac)2 → MoO(acac) + acac⁻, at 1.73 eV. It's the lowest in the other methods too."]}, "structures": [{"species": "MoO(acac)2", "spin": "singlet", "spins_relaxed": ["singlet", "triplet"], "in_ωB97X-D3(BJ)": {"parts": [{"part": "Mo", "count": 1, "Hirshfeld_charge_e": 0.67}, {"part": "O", "count": 1, "distances_Å": {"Mo–O": 1.649}, "Hirshfeld_charge_e": -0.37}, {"part": "acac", "count": 2, "distances_Å": {"Mo–O": [2.084, 2.084]}, "Hirshfeld_charge_e": -0.15}], "angles_degrees": {"O–Mo–O": [80, 86, 111, 138]}, "zero_point_energy_eV": 6.29, "atoms_Å": "Mo 0.000 0.000 0.000; O 1.410 0.372 -0.768; C -0.367 2.856 3.277; C -0.121 1.530 2.603; O -0.500 1.475 1.385; C 0.461 0.477 3.327; C 0.634 -0.827 2.836; C 1.163 -1.905 3.746; O 0.358 -1.218 1.652; H -1.442 3.087 3.222; H -0.039 2.866 4.325; H 0.162 3.641 2.715; H 0.735 0.668 4.365; H 1.373 -1.539 4.759; H 2.082 -2.319 3.304; H 0.428 -2.723 3.792; C -3.205 1.368 -2.625; C -2.297 0.390 -1.925; O -1.626 0.885 -0.959; C -2.264 -0.951 -2.342; C -1.542 -1.968 -1.696; C -1.676 -3.394 -2.166; O -0.765 -1.809 -0.696; H -3.899 1.798 -1.887; H -3.774 0.907 -3.443; H -2.595 2.196 -3.018; H -2.894 -1.235 -3.184; H -0.679 -3.767 -2.448; H -2.363 -3.497 -3.016; H -2.029 -4.013 -1.327"}}, {"species": "MoO(acac)2⁺", "spin": "doublet", "⟨S²⟩_in_ωB97M-V": 0.75, "starts_relaxed": {"by the learned potential": 26, "by DFT": 2}, "in_ωB97X-D3(BJ)": {"parts": [{"part": "Mo", "count": 1, "Hirshfeld_charge_e": 0.95, "Hirshfeld_spin": 0.85}, {"part": "O", "count": 1, "distances_Å": {"Mo–O": 1.633}, "Hirshfeld_charge_e": -0.26, "Hirshfeld_spin": -0.04}, {"part": "acac", "count": 2, "distances_Å": {"Mo–O": [1.989, 1.989]}, "Hirshfeld_charge_e": 0.15, "Hirshfeld_spin": 0.09}], "angles_degrees": {"O–Mo–O": [84, 85, 108, 144]}, "zero_point_energy_eV": 6.304, "atoms_Å": "Mo 0.000 0.000 0.000; O 1.398 0.368 -0.761; C -0.238 2.905 3.155; C 0.014 1.560 2.557; O -0.380 1.432 1.327; C 0.609 0.527 3.286; C 0.768 -0.770 2.791; C 1.313 -1.875 3.635; O 0.443 -1.120 1.584; H -1.315 3.127 3.091; H 0.093 2.964 4.199; H 0.285 3.665 2.554; H 0.903 0.726 4.316; H 1.551 -1.542 4.652; H 2.218 -2.276 3.152; H 0.576 -2.693 3.670; C -3.029 1.427 -2.694; C -2.174 0.402 -2.022; O -1.491 0.845 -1.011; C -2.143 -0.928 -2.449; C -1.433 -1.932 -1.785; C -1.505 -3.362 -2.210; O -0.682 -1.711 -0.750; H -3.718 1.858 -1.951; H -3.599 1.007 -3.532; H -2.385 2.246 -3.053; H -2.755 -1.209 -3.305; H -0.490 -3.708 -2.460; H -2.169 -3.507 -3.070; H -1.854 -3.969 -1.360"}}, {"species": "MoO(acac)2⁻", "spin": "quartet", "⟨S²⟩_in_ωB97M-V": 3.81, "spins_relaxed": ["doublet", "quartet"], "electronic_energies_of_other_low_spins_over_this_one_eV": {"doublet": {"ωB97M-V": -0.23, "PBE0-D3(BJ)": 0.23, "r²SCAN-D4": 0.45, "B2GP-PLYP-D3(BJ)": 0.04}}, "starts_relaxed": {"by the learned potential": 52, "by DFT": 6}, "in_ωB97X-D3(BJ)": {"parts": [{"part": "Mo", "count": 1, "Hirshfeld_charge_e": 0.91, "Hirshfeld_spin": 0.92}, {"part": "O", "count": 1, "distances_Å": {"Mo–O": 1.667}, "Hirshfeld_charge_e": -0.39, "Hirshfeld_spin": 0.0}, {"part": "acac", "count": 2, "distances_Å": {"Mo–O": [1.975, 1.976]}, "Hirshfeld_charge_e": -0.76, "Hirshfeld_spin": 1.05}], "angles_degrees": {"O–Mo–O": [82, 87, 107, 108, 145]}, "zero_point_energy_eV": 6.147, "atoms_Å": "Mo 0.000 0.000 0.000; O 1.425 0.376 -0.779; C -0.113 2.960 3.115; C 0.080 1.581 2.551; O -0.378 1.444 1.293; C 0.665 0.533 3.262; C 0.844 -0.763 2.777; C 1.469 -1.867 3.580; O 0.458 -1.142 1.546; H -1.184 3.235 3.117; H 0.268 3.030 4.146; H 0.408 3.713 2.496; H 1.003 0.742 4.282; H 1.762 -1.521 4.584; H 2.367 -2.262 3.070; H 0.768 -2.715 3.691; C -2.928 1.485 -2.778; C -2.135 0.424 -2.069; O -1.465 0.877 -0.994; C -2.104 -0.911 -2.474; C -1.394 -1.926 -1.833; C -1.398 -3.356 -2.293; O -0.650 -1.715 -0.732; H -3.664 1.945 -2.093; H -3.467 1.073 -3.646; H -2.267 2.299 -3.128; H -2.688 -1.184 -3.358; H -0.372 -3.695 -2.529; H -2.025 -3.490 -3.189; H -1.777 -4.022 -1.496"}}], "notes_on_the_results": {"doubts": ["ωB97M-V lies 0.37 eV outside the other functionals' range for the vertical ionisation energy (and over 0.3 eV for the adiabatic ionisation energy), so the main value is unsure. In smaller compounds of transition metals where it did so, CCSD(T) usually lay towards the others.", "The methods disagree on the spin of MoO(acac)2⁻: the doublet is lower in ωB97M-V, by up to 0.23 eV. The relaxed MoO(acac)2⁻ is taken as the quartet in every method.", "The methods disagree on the spin of Mo(acac)2⁻: the doublet is lower in PBE0-D3(BJ) and r²SCAN-D4, by up to 0.15 eV. The relaxed Mo(acac)2⁻ is taken as the quartet in every method.", "The quartet of MoO(acac) lies too close to its doublet to be sure of its spin.", "In ωB97M-V, MoO(acac)⁻ is a mixture of spins (⟨S²⟩ is 0.64, against 0.00 for a pure singlet), and no energy is corrected for that."]}, "run_times": ["ωB97X-D3(BJ) relaxations of a neutral species, with its vibrations, and its single points in four functionals and with spin–orbit coupling, and its ions at that structure, its Hartree–Fock orbitals and its dipole in small fields, in PySCF, 2 runs (29 to 30 atoms): 3,813 to 9,763 s each on 16 vCPUs (AMD EPYC).", "search over the ions' shapes, conformers and spins, with the learned potential OrbMol-v2, 4 runs (14 to 30 atoms): 151 to 359 s each on 4 vCPUs (AMD EPYC).", "ωB97X-D3(BJ) relaxations of a cation, with its vibrations, and its single points in four functionals and with spin–orbit coupling, in PySCF, 2 runs (29 to 30 atoms): 4,331 to 6,808 s each on 16 vCPUs (AMD EPYC, Intel Xeon).", "ωB97X-D3(BJ) relaxations of an anion, with its vibrations, and its single points in four functionals and with spin–orbit coupling, in PySCF, 2 runs (29 to 30 atoms): 9,412 to 10,615 s each on 16 vCPUs (AMD EPYC).", "ωB97X-D3(BJ) relaxations of a neutral species, with its vibrations, and its single points in four functionals and with spin–orbit coupling, and its ions at that structure, its Hartree–Fock orbitals and its dipole in small fields, in PySCF (1 atoms): 36 s on 4 vCPUs (AMD EPYC).", "ωB97X-D3(BJ) relaxations of a cation, with its vibrations, and its single points in four functionals and with spin–orbit coupling, in PySCF (1 atoms): 7 s on 4 vCPUs (AMD EPYC).", "ωB97X-D3(BJ) relaxations of an anion, with its vibrations, and its single points in four functionals and with spin–orbit coupling, in PySCF (1 atoms): 10 s on 4 vCPUs (AMD EPYC).", "search over shapes, conformers and spins, with the learned potential OrbMol-v2 (16 atoms): 78 s on 4 vCPUs (AMD EPYC).", "ωB97X-D3(BJ) relaxations of a neutral species, with its vibrations, and its single points in four functionals and with spin–orbit coupling, and its ions at that structure, its Hartree–Fock orbitals and its dipole in small fields, in PySCF, 2 runs (14 to 16 atoms): 653 to 3,287 s each on 8 vCPUs (AMD EPYC).", "ωB97X-D3(BJ) relaxations of a cation, with its vibrations, and its single points in four functionals and with spin–orbit coupling, in PySCF, 2 runs (14 to 16 atoms): 431 to 1,386 s each on 8 vCPUs (AMD EPYC, Intel Xeon).", "ωB97X-D3(BJ) relaxations of an anion, with its vibrations, and its single points in four functionals and with spin–orbit coupling, in PySCF, 2 runs (14 to 16 atoms): 517 to 2,942 s each on 8 vCPUs (AMD EPYC, Intel Xeon)."]}